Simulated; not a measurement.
{"formula": "MnCoRhAl", "space_group": "F-43m", "property": "magnetocrystalline anisotropy and orbital moments", "method": {"name": "r²SCAN with spin–orbit coupling, in the projected form, by second variation, summed by tetrahedra", "program": "dft", "known_error": "On 20 ferromagnetic metals in our tests, given their measured structures and orders, it had the measured easy direction for 16 and the anisotropy constant within a factor of two for 10, but another order can reverse its sign. r²SCAN has no unique form for spins that can tilt. On 60 random magnets with small cells, in the DFT code but with smearing, older PAW data and coarser k-meshes, the spin–orbit part in its multicollinear form, which we trust less, differed from the projected form's by a median of 21%, and had the other sign for 6. In the projected form, second variation came within 10% of self-consistent runs for 56 of the 58 of those that had both."}, "notes": ["The anisotropy is for 0 K, and includes the dipolar energy. We haven't tested the orbital moments against measurements.", "The remaining notes are on the crystal's structure and ground state.", "r²SCAN puts the magnetic metals Cr, Fe and Co too low in energy beside many of their compounds, so one that has been made can seem unstable, most of all where that element is among its competing phases.", "r²SCAN can give a metal moments that are too large, or that the real one lacks, and can choose the wrong order."], "caution": "The crystal's structure or ground state is in some doubt; see the notes after the results.", "structure": {"cell": {"a": 5.913}, "sites": [["Mn", "4a", 0, 0, 0], ["Co", "4c", 0.25, 0.25, 0.25], ["Rh", "4d", 0.75, 0.75, 0.75], ["Al", "4b", 0.5, 0.5, 0.5]], "relaxed_in": "r²SCAN", "starting_structure": "a calculated one from the Open Quantum Materials Database"}, "values": {"anisotropy_constant_MJ_per_m3": -0.93, "anisotropy_energy_meV_per_magnetic_atom": -0.15, "easy_plane_at_right_angles_to": "[1 −1 1]", "direction_is_clear_of_the_k_point_error": true, "orbital_moments_μB": {"spins along [1 −1 1]": {"Mn": 0.016, "Co": 0.044, "Rh": 0.008, "Al": -0.003}, "spins along [110]": {"Mn": 0.017, "Co": 0.041, "Rh": 0.004, "Al": 0.0}}}, "ground_state": {"method": "r²SCAN", "program": "dft", "energy_above_hull_meV_per_atom": 104, "magnetic_order": "antiferromagnetic", "kind_of_order_is_decided_in_this_method": false}, "notes_on_the_results": {"notes": ["In the calculated order, spins are opposed in 1/4 of the Co–Mn pairs at 2.56 Å. The real crystal's pattern can be another.", "Spin–orbit coupling is added to the collinear state by second variation. In r²SCAN the spin moments within atomic spheres are Mn ±3.65, Co ±1.44, Rh ±0.16 μB. The magnetic atoms are taken to be those of Mn and Co.", "The spins lie in the plane at right angles to [1 −1 1]. Along [1 −1 1] they cost 0.150 meV per magnetic atom more, so K = −0.93 MJ/m³, to within about 0.02 from the k-points and how they are summed. The order has less symmetry than the crystal, and this is for the domain whose spins are reversed by the shortest step along [101] and kept by that along [011].", "In meV per magnetic atom, the energy along [110] less that along [1 −1 1] is made of −0.040 from spin–orbit coupling in second variation with smearing, −0.006 from removing the smearing and −0.104 from the dipolar fields between the atoms (without a sample's shape). Half the change in each element's spin–orbit energy is Mn +0.000, Co +0.010, Rh −0.050, Al +0.000. That splits what two elements cause together equally between them, and would add up to the first part if second order were exact.", "Orbital moments are means over a site's atoms, projected on orthogonalised (Löwdin) atomic orbitals, in second variation, and positive where parallel to the atom's spin.", "The dipolar part is summed over the spin density of the run without spin–orbit coupling. It leaves out each atom's field on itself, taking an atom to be all the points that lie nearest to it.", "In its projected form, r²SCAN sees the spin density only along the direction that is being tested, so a tilt of the spins away from that direction has no exchange field.", "The finest k-mesh has 3,136 points. The directions' energies are summed on it by tetrahedra, which have no smearing but converge more slowly with the k-mesh. The density, the spin and orbital moments and the elements' shares have a Gaussian smearing of 0.1 eV. The PAW data and the cutoff, of 561 eV, are the defaults of the DFT code.", "The remaining notes are on the crystal's structure and ground state.", "The magnetic order is undecided, since the lowest states are too close to rank with confidence.", "In its magnetic order, a distortion strains the crystal by up to 0.4% and shifts atoms by up to 0.03 Å, which is averaged out in the structure that is given."]}, "run_times": {"this_property": ["r²SCAN single point (8 atoms, 392 k-points, spin-polarised): 23 s on 4 vCPUs (Intel Xeon).", "NumPy and SciPy, dipolar sum over the spin density: 3 s on 4 vCPUs (Intel Xeon).", "r²SCAN single point with force-theorem magnetic anisotropy, continued from the converged state, 2 runs (8 atoms, 392 k-points, spin-polarised): 53 s and 3.0 min (3,136-point k-mesh for the non-self-consistent bands) on 4 vCPUs (Intel Xeon).", "Together these used 17 vCPU-minutes."]}}